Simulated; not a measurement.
{"formula": "Si(CN2)2", "space_group": "Pn-3m", "property": "phonon spectrum", "method": {"name": "harmonic phonons by finite displacements in r²SCAN", "program": "Our DFT code for the forces and phonopy 4.13 for the interpolation, with our own scripts for the force constants and sums", "known_error": "In our tests of r²SCAN, 11 of 136 crystals with a measured structure had an imaginary mode, and in 7 crystals whose lowest mode was at 20i to 73i cm⁻¹, VASP's lay within 9 cm⁻¹ of it."}, "notes": ["The force constants are from frozen waves at 6 distinct wavevectors, on a superlattice that is at least 23 Å across.", "The LO–TO splitting is from Born charges and ε∞ found by perturbation theory in our DFT code with r²SCAN.", "The zone's boundary is listed only where a wave doubles the cell.", "The dispersion's lines are in the reciprocal axes of the conventional cell, and run from Γ up to the wave that doubles the primitive cell. A point with * is interpolated, which is least sure for the lowest branches, and can make a real mode imaginary. At ζ = 0 the longitudinal modes have their shift for that direction.", "A negative frequency is an imaginary one.", "The remaining notes are on the crystal's structure and ground state.", "The gap in r²SCAN is typically 20 to 30% too narrow, by our tests."], "caution": "Some of these results are doubtful; see the notes after them.", "values": {"has_imaginary_modes": true, "most_imaginary_frequency_cm-1": -65, "most_imaginary_at": "Γ", "highest_frequency_cm-1": 2478, "optical_frequencies_at_gamma_cm-1": [-65, -65, -65, -36, -36, -36, 229, 229, 231, 231, 231, 250, 250, 313, 313, 313, 546, 546, 546, 546, 546, 546, 556, 556, 602, 602, 602, 703, 784, 784, 784, 1645, 1648, 1648, 1648, 2275, 2275, 2275, 2460], "frequencies_at_zone_boundary_cm-1": {"R": [-60, -60, -60, -36, -36, -36, -20, -20, -20, 227, 227, 227, 229, 229, 250, 250, 317, 317, 317, 544, 544, 544, 545, 545, 556, 556, 556, 607, 607, 607, 703, 784, 784, 784, 1645, 1651, 1651, 1651, 2277, 2277, 2277, 2478], "X": [-56, -56, -52, -52, -48, -48, -21, -21, 186, 186, 219, 219, 239, 239, 240, 240, 323, 323, 436, 436, 544, 544, 546, 546, 551, 551, 554, 554, 598, 598, 784, 784, 829, 829, 1646, 1646, 1648, 1648, 2277, 2277, 2433, 2433], "M": [-56, -56, -50, -50, -49, -49, -21, -21, 185, 185, 221, 221, 239, 239, 240, 240, 318, 318, 420, 420, 545, 545, 546, 546, 551, 551, 554, 554, 616, 616, 784, 784, 810, 810, 1644, 1644, 1651, 1651, 2275, 2275, 2425, 2425]}, "dispersion_cm-1": {"(ζ, 0, 0)": {"ζ = 0": [-65, -65, -65, -36, -36, -36, 0, 0, 0, 229, 229, 231, 231, 231, 250, 250, 313, 313, 348, 545, 545, 546, 546, 546, 551, 556, 556, 602, 602, 602, 703, 784, 784, 888, 1645, 1649, 1649, 1649, 2275, 2275, 2406, 2460], "ζ = 1/4*": [-62, -61, -61, -41, -41, -41, -17, -17, 107, 220, 224, 224, 232, 234, 246, 247, 321, 321, 365, 529, 544, 544, 546, 546, 548, 552, 554, 556, 599, 599, 762, 789, 789, 872, 1645, 1647, 1647, 1648, 2278, 2278, 2412, 2451], "ζ = 1/2": [-56, -56, -52, -52, -48, -48, -21, -21, 186, 186, 219, 219, 239, 239, 240, 240, 323, 323, 436, 436, 544, 544, 546, 546, 551, 551, 554, 554, 598, 598, 784, 784, 829, 829, 1646, 1646, 1648, 1648, 2277, 2277, 2433, 2433]}, "(ζ, ζ, 0)": {"ζ = 0": [-65, -65, -65, -36, -36, -36, 0, 0, 0, 229, 229, 231, 231, 231, 250, 250, 313, 313, 348, 545, 545, 546, 546, 546, 551, 556, 556, 602, 602, 602, 703, 784, 784, 888, 1645, 1649, 1649, 1649, 2275, 2275, 2406, 2460], "ζ = 1/4": [-62, -59, -56, -48, -42, -40, -26, -16, 143, 209, 221, 224, 234, 236, 244, 245, 316, 320, 384, 490, 545, 546, 546, 547, 548, 553, 554, 554, 603, 609, 779, 784, 784, 854, 1645, 1646, 1650, 1650, 2275, 2276, 2416, 2445], "ζ = 1/2": [-56, -56, -50, -50, -49, -49, -21, -21, 185, 185, 221, 221, 239, 239, 240, 240, 318, 318, 420, 420, 545, 545, 546, 546, 551, 551, 554, 554, 616, 616, 784, 784, 810, 810, 1644, 1644, 1651, 1651, 2275, 2275, 2425, 2425]}, "(ζ, ζ, ζ)": {"ζ = 0": [-65, -65, -65, -36, -36, -36, 0, 0, 0, 229, 229, 231, 231, 231, 250, 250, 313, 313, 348, 545, 545, 546, 546, 546, 551, 556, 556, 602, 602, 602, 703, 784, 784, 888, 1645, 1649, 1649, 1649, 2275, 2275, 2406, 2460], "ζ = 1/4*": [-62, -55, -55, -51, -51, -37, -21, -21, 146, 205, 223, 223, 234, 234, 246, 246, 319, 319, 376, 498, 545, 545, 545, 547, 547, 554, 554, 554, 605, 605, 785, 788, 788, 829, 1642, 1649, 1649, 1650, 2278, 2278, 2384, 2459], "ζ = 1/2": [-60, -60, -60, -36, -36, -36, -20, -20, -20, 227, 227, 227, 229, 229, 250, 250, 317, 317, 317, 544, 544, 544, 545, 545, 556, 556, 556, 607, 607, 607, 703, 784, 784, 784, 1645, 1651, 1651, 1651, 2277, 2277, 2277, 2478]}}, "density_of_states": {"bin_width_cm-1": 200, "percent_of_modes": [3, 23, 22, 11, 3, 0, 0, 0, 10, 0, 0, 6, 4], "percent_imaginary": 19.0}, "mean_frequency_cm-1": null, "zero_point_energy_meV_per_atom": null, "vibrational_entropy_J_per_K_mol_atoms": null, "isochoric_heat_capacity_J_per_K_mol_atoms": null}, "structure": {"origin_choice": 2, "cell": {"a": 6.641}, "sites": [["Si", "2a", 0.25, 0.25, 0.25], ["C", "4b", 0, 0, 0], ["N", "8e", 0.1043, 0.1043, 0.1043]], "relaxed_in": "r²SCAN", "starting_structure": "a calculated one from the Materials Project"}, "ground_state": {"method": "r²SCAN", "program": "our DFT code", "energy_above_hull_meV_per_atom": 222, "magnetic_order": "none"}, "notes_on_the_results": {"notes": ["There are imaginary modes at 6 of the 6 wavevectors that were calculated. The lowest calculated mode is 65i cm⁻¹ at Γ. It has 100% of its kinetic energy on N. N moves furthest. So the crystal would distort at 0 K, unless zero-point motion prevents it. Heat can make such a structure stable, which harmonic phonons can't show.", "The optical frequencies at Γ are without the shift of the longitudinal modes, which takes none above the highest.", "The sums over the modes don't count as values, since they need every mode to be real. With every imaginary mode, which is 19.0% of all, taken as a real one of the same size, the sums over the zone give a mean frequency of 676 cm⁻¹, a zero-point energy of 125.7 meV per atom, and at 298 K an entropy of 20.5 and a heat capacity of 15.0 J/(K·mol of atoms). The lowest gap in the spectrum runs from 250 to 313 cm⁻¹."]}, "run_times": {"this_property": ["Our DFT code, r²SCAN single point, 15 runs: from 8 s (14 atoms, 32 k-points) to 20 s (28 atoms, 16 k-points) on 4 vCPUs (AMD EPYC), summing to 3.7 min.", "Our DFT code, r²SCAN single point, 14 runs (56 atoms, 8 k-points): 9 to 17 s each on 16 vCPUs (AMD EPYC), summing to 3.3 min.", "Our DFT code, r²SCAN DFPT permittivity and Born charges with their ground state (14 atoms, 32 k-points, further k-points of its own for the field's response): 12 s on 4 vCPUs (AMD EPYC).", "phonopy, phonon spectrum and thermal properties from given force constants (14 atoms): 3 s on 4 vCPUs (AMD EPYC).", "phonopy, phonon density of states from given force constants (14 atoms): 2 s on 4 vCPUs (AMD EPYC).", "phonopy, phonon dispersion from given force constants (14 atoms): 2 s on 4 vCPUs (AMD EPYC).", "Together these used 68 vCPU-minutes."]}}